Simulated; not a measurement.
{"formula": "NiV2O6", "space_group": "Pbcn", "property": "Bader charges", "method": {"name": "r²SCAN+U (U = 2.4 eV on Ni and 1 eV on V), with Bader's analysis of the density", "program": "our DFT code", "known_error": "In our tests on over 100 crystals, our DFT code's and VASP's mean charges of an element differed by 0.01 e in the median, and by about 0.3 e at most, in perchlorates, where our DFT code's match a calculation with all the electrons."}, "notes": ["Sites are numbered by element in the order of the structure's list, and are given only where an element's atoms differ by 0.05 e or more.", "A Bader charge is not an oxidation state: in a salt it's usually smaller, and in an alloy it also counts how the atoms share the space.", "Our own script averages the atoms' charges, and gives any maximum of the density on a bond between two like atoms of a non-metal or metalloid to those atoms.", "The remaining notes are on the crystal's structure and ground state.", "In our tests on oxides of divalent Mn or Ni, the gap in r²SCAN with a U was mostly too narrow, by up to 1.8 eV.", "r²SCAN+U can choose the wrong magnetic order, or give one to a crystal that really has none."], "caution": "The crystal's structure or ground state is in some doubt; see the notes after the results.", "structure": {"cell": {"a": 13.379, "b": 5.531, "c": 4.788}, "sites": [["Ni", "4c", 0, 0.1625, 0.25], ["V", "8d", 0.1618, 0.3191, 0.7443], ["O", "8d", 0.0829, 0.1254, 0.9003], ["O", "8d", 0.0966, 0.3945, 0.4389], ["O", "8d", 0.2463, 0.3668, 0.0913]], "relaxed_in": "r²SCAN+U (U = 2.4 eV on Ni and 1 eV on V)", "starting_structure": "a calculated one from the Materials Cloud three-dimensional crystals database, as copied in the data set Massive Atomic Diversity"}, "values": {"mean_charges_e": {"Ni": 1.44, "V": 2.36, "O": -1.03}, "charges_of_unlike_sites_e": {"O1": -0.98, "O2": -1.04, "O3": -1.07}, "mean_basin_volumes_Å3": {"Ni": 8.4, "V": 6.4, "O": 11.2}}, "ground_state": {"method": "r²SCAN+U", "program": "our DFT code", "energy_above_hull_meV_per_atom": 7, "magnetic_order": "ferromagnetic", "kind_of_order_is_decided_in_this_method": false}, "notes_on_the_results": {"notes": ["The remaining notes are on the crystal's structure and ground state.", "The crystal lies 7 meV per atom above another structure of this formula, a measured one (COD 2002496) in space group P-1.", "The magnetic order is undecided, since the lowest states are too close to rank with confidence."]}, "run_times": {"this_property": ["Our DFT code, r²SCAN+U single point with Bader charges (36 atoms, 120 k-points, spin-polarised): 1.7 min on 16 vCPUs (Intel Xeon)."]}}